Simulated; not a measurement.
{"material": "amorphous In₄₀Ga₂₆Sn₂₃Zn₁₁ oxide", "nominal_atomic_percent": {"Ga": 10.16, "In": 15.62, "O": 60.94, "Sn": 8.98, "Zn": 4.3}, "how_its_cells_were_made": "The learned potential PET-MAD-S 1.6 cooled 6 melts of about 101 atoms (starting temperature 3500 to 4200 K) at 76 to 230 K/ps, with its pressure corrected to DFT's, to 45% of their starting temperature, and then to 300 K in a few ps. VASP, in r²SCAN+rVV10 without spin, then relaxed each glass's atoms and volume at 0 K. Springs kept the hot anions from pairing. So fast a quench leaves more disorder than a real glass has, and the composition may really crystallise or unmix.", "cell": "Number 4 of 5. One cell's values scatter about the glass's.", "atoms_in_the_cell": {"Ga": 10, "In": 16, "O": 61, "Sn": 9, "Zn": 4}, "structure": {"method": "A learned potential's quench, last relaxed in r²SCAN+rVV10 by our DFT code.", "cubic_cell_side_angstrom": 10.764, "positions_angstrom": {"Ga": [[2.63, 2.97, 5.69], [3.9, 8.93, 2.31], [7.41, 1.2, 9.15], [7.41, 2.28, 3.93], [0.35, 0.59, 5.96], [8.62, 4.56, 6.14], [10.33, 2.87, 4.39], [10.23, 6.6, 8.76], [8.73, 0.19, 0.71], [5.16, 0.5, 0.24]], "In": [[2.15, 4.38, 0.83], [9.56, 3.97, 1.34], [9.01, 7.84, 5.92], [1.61, 0.67, 2.76], [4.29, 0.24, 5.31], [6.61, 9.85, 3.21], [2.69, 0.77, 8.18], [1.1, 5.92, 5.46], [8.18, 7.33, 0.61], [7.3, 6.29, 3.45], [1.44, 8.57, 0.12], [5.5, 4.47, 5.94], [7.85, 4.22, 9.2], [1.39, 8.62, 7.38], [2.98, 6.08, 8.32], [8.04, 0.16, 6.08]], "O": [[1.98, 6.26, 3.66], [1.91, 10.39, 6.48], [0.33, 10.48, 4.12], [7.53, 10.51, 8.01], [1.4, 6.5, 0.77], [0.97, 5.5, 8.83], [2.65, 8.13, 9.11], [8.66, 7.79, 8.1], [7.25, 3.49, 5.35], [8.99, 2.82, 3.12], [8.37, 10.74, 2.51], [9.01, 5.9, 9.98], [10.51, 0.64, 1.31], [6.41, 7.48, 10.11], [4.79, 7.2, 7.91], [6.08, 2.54, 2.73], [2.72, 7.18, 6.34], [1.43, 10.62, 9.68], [10.5, 8.38, 1.61], [5.19, 10.12, 1.66], [1.25, 2.12, 4.66], [2.57, 2.69, 9.16], [2.31, 9.62, 1.76], [2.05, 2.12, 1.26], [9.32, 0.87, 9.63], [8.34, 9.4, 4.71], [10.02, 9.9, 6.9], [9.48, 1.57, 5.53], [9.15, 5.94, 2.06], [4.42, 9.61, 6.8], [4.04, 4.27, 1.93], [0.12, 3.3, 10.25], [5.94, 4.7, 10.1], [5.24, 6.23, 4.68], [0.09, 8.35, 9.22], [9.44, 4.05, 7.77], [4.38, 0.01, 9.42], [10.24, 4.5, 5.16], [4.85, 2.34, 0.17], [6.51, 0.73, 4.73], [0.73, 1.73, 7.52], [1.77, 4.28, 6.64], [8.17, 6.1, 5.23], [6.49, 2.61, 8.49], [8.65, 9.26, 10.64], [6.99, 0.67, 0.07], [3.91, 3.81, 4.69], [3.49, 5.11, 10.13], [6.7, 8.1, 6.38], [10.37, 7.59, 4.15], [10.76, 7.01, 6.88], [0.57, 4.38, 2.27], [4.7, 9.07, 4.1], [4.28, 4.49, 7.58], [4.2, 7.23, 1.82], [7.95, 3.24, 0.34], [7.1, 5.27, 7.46], [3.71, 1.78, 6.61], [6.51, 5.57, 1.74], [7.59, 8.12, 2.52], [3.53, 0.94, 3.56]], "Sn": [[6.07, 3.72, 1.14], [0.79, 1.46, 10.6], [4.52, 3.45, 9.24], [9.32, 9.68, 8.81], [9.74, 9.34, 3.21], [6.77, 7.13, 8.17], [0.33, 6.53, 2.47], [0.64, 3.59, 8.22], [4.72, 7.86, 5.85]], "Zn": [[3.85, 5.8, 3.2], [5.03, 6.38, 0.3], [4.36, 9.02, 8.72], [4.08, 2.68, 3.06]]}}, "density": {"method": "The volume that VASP's r²SCAN+rVV10 gave after the learned potential's quench.", "known_error": "It was 4% from the measured density (root mean square) in 45 oxide glasses and dense films.", "g_per_cm3": 6.44}, "thermal_conductivity": {"method": "Calculated by the harmonic theory of Allen and Feldman, in r²SCAN+rVV10 without spin, by our plane-wave PAW DFT code. That relaxed the cell's atoms again at its volume, to 0.003 eV/Å, and found its force constants by perturbation theory, at 500 eV and Γ. They were interpolated to 4×4×4 wavevectors, with the long-ranged forces of the Born charges. A mode's diffusivity sums its couplings to the others by the heat flux, and we gave that sum's delta function a Gaussian's standard deviation of 1 meV, which is four spacings of the lower half of the modes. The modes have Bose–Einstein statistics, and the structure is frozen at every temperature. Anharmonicity, the long free paths of sound waves, any electrons' heat and a film's interfaces are left out.", "known_error": "It usually reads low, and it failed its check on films. For about 55 bulk oxide glasses at room temperature, it gave a median 0.8 of the measured value, and 0.65 to 1.1 for eight in ten. About a quarter of those were measured as diffusivities, which we multiplied by our own heat capacities. For 19 oxide and nitride films the median was 0.8 too, but that range was 0.5 to 1.6, and it predicted the changes between one laboratory's films no better than assuming none. In–Zn and In–Ga–Zn oxides read 0.45 to 0.75, and no oxide of Hf or Zr could be checked. Other temperatures are nearly unchecked, and the cold values can be much lower still, as Si₃N₄'s was at 100 K.", "cautions": ["Some of these results are doubtful; see the notes after them."], "at_300_k_w_per_m_k": 0.815, "along_x_y_and_z_at_300_k_w_per_m_k": [0.819, 0.739, 0.888], "by_temperature_w_per_m_k": {"100 K": 0.452, "150 K": 0.598, "200 K": 0.698, "250 K": 0.767, "300 K": 0.815, "400 K": 0.874, "500 K": 0.905, "600 K": 0.924}, "notes_on_the_results": {"cautions": ["In this cell, some interpolated modes away from Γ are imaginary, and are left out."]}}, "dielectric_response": {"method": "Perturbation theory in r²SCAN+rVV10 by our DFT code, on a shifted 2×2×2 mesh, with the ions' part from the harmonic modes at Γ. One soft mode can dominate that part in a cell.", "known_error": "These weren't themselves checked against measurements. In 356 oxide cells both constants were a median 2% above those of a method in VASP, whose static constant erred by about 25% against measured oxides. That one was 1.6 to 1.8 times too high for five of nine films with much La or Zr, and only 0.4 to 0.6 of the four highest measured constants, those of Nb₂O₅, SrTa₂O₆, LaLuO₃ and a bismuth borate.", "electronic_dielectric_constant": 4.29, "static_dielectric_constant": 24.6, "mean_born_charges_e": {"Ga": 3.02, "In": 3.33, "O": -2.09, "Sn": 3.94, "Zn": 2.21}}, "notes_on_the_results": {"remarks": ["1 of the 6 melts showed Bragg peaks at first, and ended amorphous only when cooled again, faster.", "One melt gave no relaxation. The relaxation stalled."]}, "run_times": ["r²SCAN+rVV10 relaxation, perturbation theory with a field and Allen–Feldman sums in our DFT code (100 atoms): 716 s on 16 vCPUs (AMD EPYC)."]}